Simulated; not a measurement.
{"formula": "CaLa3S4", "space_group": "Pm-3m", "property": "orbital make-up of the electronic states", "method": {"name": "r²SCAN+rVV10, with Löwdin's projections of the states", "program": "our DFT code", "known_error": "In our tests on 61 crystals, our DFT code and VASP agreed within 0.05 eV on a centre and 1 point on a share nine times in ten, but another choice of orbitals often changes a share by 10 to 60% of itself, and typically moves a centre by 0.1 eV, or by 0.3 for an early metal's d and 0.7 for a metal's p."}, "notes": ["Our DFT code projects the states on free atoms' orbitals, made orthogonal by Löwdin's method, and our own script averages over energy, so counts and shares are approximate.", "A shell's centre is the mean energy of the middle 80% of its filled states, over all its element's atoms, and its marks are the means around their 10% and 90% points. Its count includes its share of the bonds, so a formally empty shell has one too.", "Energies are from the Fermi level, and states are counted down to −12 eV, or −17 for La 5d and S 3p. A shell may have gaps between its marks, so its centre is a mean and needn't be a level. Weight in a distant band can pull a mark far out, and the centre too.", "Densities of states are of both spins, and are converged to about 5%, except beside narrow peaks and in dips. Those at the Fermi level are averaged over about 0.1 eV, so beside a steep edge they take in its tail.", "The rest of the states lies in shells that aren't named, such as most elements' outer s, or in no orbital, as between the atoms. Most metals' empty p shells aren't projected on, so their neighbours' counts and shares take in part of that weight.", "The empty d shell of Ca is projected on for the shares, and not for the counts.", "The d shells of Ca and La are wide enough to take in part of the neighbours' states, so their weight in the filled states and at the Fermi level can be too high.", "The f shell of La is empty in the free atom, so its count is mixed in from other states, and its weight in the filled states and at the Fermi level depends much on the projection."], "values": {"filled_shells": {"La 5d": {"electrons_per_atom": 2.1, "centre_eV": null, "lower_mark_eV": null, "upper_mark_eV": -0.3}, "La 4f": {"electrons_per_atom": 0.2, "centre_eV": -2.74, "lower_mark_eV": -5.0, "upper_mark_eV": -0.1}, "S 3p": {"electrons_per_atom": 4.7, "centre_eV": -4.69, "lower_mark_eV": -5.6, "upper_mark_eV": -4.0}}, "states_at_the_fermi_level_per_eV_per_atom": 0.42, "mean_states_per_eV_per_atom_in_ranges_from_the_fermi_level": {"−1.5 to 0 eV": 0.24, "−0.3 to 0 eV": 0.37, "0 to 0.3 eV": 0.5, "0 to 1.5 eV": 0.8}, "shares_at_the_fermi_level_percent": {"La 5d": 62, "La 4f": 15, "Ca 3d": 11, "S 3p": 6, "the rest": 6}, "states_at_the_fermi_level_per_eV_per_atom_of_its_element": {"Ca 3d": 0.36, "La 5d": 0.7, "La 4f": 0.17, "S 3p": 0.049}}, "structure": {"cell": {"a": 5.831}, "sites": [["Ca", "1a", 0, 0, 0], ["La", "3c", 0, 0.5, 0.5], ["S", "1b", 0.5, 0.5, 0.5], ["S", "3d", 0.5, 0, 0]], "relaxed_in": "r²SCAN+rVV10", "starting_structure": "a calculated one from the Alexandria database"}, "ground_state": {"method": "r²SCAN+rVV10", "program": "our DFT code", "energy_above_hull_meV_per_atom": 38, "magnetic_order": "none"}, "notes_on_the_results": {"notes": ["Part of La 5d lies far down, among the s bands, which pull its lower mark down to −10.4 eV, and can pull its centre too, which comes out at −3.70 eV, so neither is given as a value.", "Within 1.5 eV of the Fermi level the density of states, per eV and atom and averaged over about 0.1 eV, is highest (2.28) at the upper end of that range. Within 1.5 eV of the Fermi level it is lowest (0.087) at the lower end of that range."]}, "run_times": {"this_property": ["Our DFT code, r²SCAN+rVV10 single point with density of states, 2 runs (8 atoms, 6×6×6 k-mesh, 11×11×11 k-mesh for the density of states): 37 to 49 s each on 4 vCPUs (Intel Xeon).", "Of these, the runs added for the analysis of the shells (methods run: r²SCAN+rVV10) used 2.5 vCPU-minutes.", "Of these, the runs added for the analysis of the Fermi level (methods run: r²SCAN+rVV10) used 3.3 vCPU-minutes.", "A calculation may also rest on runs that weren't added for it."]}}